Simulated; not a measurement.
{"formula": "Y12Fe6Ge", "space_group": "Im-3", "property": "magnetic moments under pressure", "method": {"name": "r²SCAN, from cells of slightly less and more volume with the shape and atoms relaxed, at 0 K", "program": "dft", "known_error": "In our tests of r²SCAN on three strongly magnetic metals, the net moment's fall with pressure was within 12% of the measured one in two of them, but three times too small in YFe₂, and in 29 crystals whose d ln m/d ln V was 1 or more, another meta-GGA found no magnetic order in half, and typically differed by a factor of two in the rest."}, "notes": ["The remaining notes are on the crystal's structure and ground state.", "r²SCAN puts the magnetic metals Cr, Fe and Co too low in energy beside many of their compounds, so one that has been made can seem unstable, most of all where that element is among its competing phases.", "r²SCAN can give a metal moments that are too large, or that the real one lacks, and can choose the wrong order."], "structure": {"cell": {"a": 9.772}, "sites": [["Y", "24g", 0, 0.1933, 0.2949], ["Fe", "12e", 0.1115, 0, 0.5], ["Ge", "2a", 0, 0, 0]], "relaxed_in": "r²SCAN", "starting_structure": "a guess, made by putting other elements into a known structure and scaling its cell"}, "values": {"log_moment_slope_with_log_volume": 0.81, "hydrostatic_bulk_modulus_GPa": 54.8}, "ground_state": {"method": "r²SCAN", "program": "dft", "energy_above_hull_meV_per_atom": 125, "magnetic_order": "ferromagnetic"}, "notes_on_the_results": {"notes": ["With 2% less and more volume (steps of 0.02 in ln V), and the shape and atoms relaxed, in the same magnetic order, the pressure changes by +1.14 and −1.05 GPa, which is a bulk modulus of 54.8 GPa.", "The integral of the spin density's size, which is 1.10 μB per atom, changes by −1.67% when squeezed and by +1.59% when stretched, so d ln m/d ln V is 0.81. The net moment changes by −0.170 and +0.166 μB per formula unit."]}, "run_times": {"this_property": ["r²SCAN relaxation in a fixed cell, 3 runs (19 atoms, 6×6×6 k-mesh, spin-polarised): from 68 s to 76 s (both of those: 4 steps) on 16 vCPUs (Intel Xeon), summing to 3.6 min."]}}